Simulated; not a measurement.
{"formula": "CaCu2F11", "space_group": "I4/mcm", "property": "orbital make-up of the electronic states", "method": {"name": "r²SCAN, with Löwdin's projections of the states", "program": "our DFT code", "known_error": "In our tests on 61 crystals, our DFT code and VASP agreed within 0.05 eV on a centre and 1 point on a share nine times in ten, but another choice of orbitals often changes a share by 10 to 60% of itself, and typically moves a centre by 0.1 eV, or by 0.3 for an early metal's d and 0.7 for a metal's p."}, "notes": ["Our DFT code projects the states on free atoms' orbitals, made orthogonal by Löwdin's method, and our own script averages over energy, so counts and shares are approximate.", "A shell's centre is the mean energy of the middle 80% of its filled states, over all its element's atoms, and its marks are the means around their 10% and 90% points. Its count includes its share of the bonds, so a formally empty shell has one too.", "What a shell has below the lowest energy that is counted, as in the 2s bands of N, O and F, is left out, so its count can be short.", "Energies are from the valence-band top, and states are counted down to −12 eV. A shell may have gaps between its marks, so its centre is a mean and needn't be a level. Weight in a distant band can pull a mark far out, and the centre too.", "The shares of the highest filled and the lowest empty state are means over any states that are degenerate with them. Those within 0.3 eV can differ, since a flatter band nearby can outweigh that state.", "The rest of the states lies in shells that aren't named, such as most elements' outer s, or in no orbital, as between the atoms. Most metals' empty p shells aren't projected on, so their neighbours' counts and shares take in part of that weight.", "The empty d shell of Ca is projected on for the shares, and not for the counts.", "The d shell of Ca is wide enough to take in part of the neighbours' states, so its weight in the filled states can be too high.", "The remaining notes are on the crystal's structure and ground state.", "DFT overbinds the F₃⁻ ion. In our test of the free ion, F⁻ and F₂ bind by 1.03 eV in CCSD(T), but by 1.76 in r²SCAN and 1.24 in HSE06. So a crystal that holds it can seem more stable than it is, by about that difference for each ion. In our tests on three salts of Br₃⁻ and I₃⁻, which are measured from the solid halogens, r²SCAN and HSE06 differed by under 0.1 eV, against 0.6 to 0.7 for those of F₃⁻.", "r²SCAN can choose the wrong magnetic order, or give one to a crystal that really has none."], "caution": "The crystal's structure or ground state is in some doubt; see the notes after the results.", "values": {"filled_shells": {"Cu 3d": {"electrons_per_atom": 8.6, "centre_eV": -3.4, "lower_mark_eV": -5.2, "upper_mark_eV": -0.6}, "F 2p": {"electrons_per_atom": 5.5, "centre_eV": -1.74, "lower_mark_eV": -4.6, "upper_mark_eV": -0.3}}, "shares_within_0.3_eV_of_the_valence_band_top_percent": {"F 2p": 87, "Cu 3d": 12, "the rest": 1}, "shares_within_0.3_eV_of_the_conduction_band_bottom_percent": {"F 2p": 57, "Cu 3d": 40, "the rest": 3}, "shares_of_the_highest_filled_state_percent": {"F 2p": 83, "Cu 3d": 17, "the rest": 1}, "shares_of_the_lowest_empty_state_percent": {"F 2p": 57, "Cu 3d": 40, "the rest": 3}}, "structure": {"cell": {"a": 8.766, "c": 9.86}, "sites": [["Ca", "4a", 0, 0, 0.25], ["Cu", "8h", 0.2009, 0.7009, 0], ["F", "4d", 0, 0.5, 0], ["F", "8h", 0.3546, 0.8546, 0], ["F", "32m", 0.0939, 0.2072, 0.3744]], "relaxed_in": "r²SCAN", "starting_structure": "a calculated one from the Alexandria database"}, "ground_state": {"method": "r²SCAN", "program": "our DFT code", "energy_above_hull_meV_per_atom": 132, "magnetic_order": "antiferromagnetic"}, "notes_on_the_results": {"notes": ["The remaining notes are on the crystal's structure and ground state.", "Without a U, the gap in r²SCAN of a compound with moments on an open d shell can be several times too narrow."]}, "run_times": {"this_property": ["Our DFT code, r²SCAN single point with density of states, 2 runs (28 atoms, 5×5×5 k-mesh, 9×9×9 k-mesh for the density of states, spin-polarised): 72 s to 2.1 min each on 16 vCPUs (AMD EPYC).", "Of these, the runs added for the analysis of the shells (methods run: r²SCAN) used 34 vCPU-minutes.", "Of these, the runs added for the analysis of the band edges (methods run: r²SCAN) used 19 vCPU-minutes.", "A calculation may also rest on runs that weren't added for it."]}}